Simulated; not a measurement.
{"formula": "Mn3FeNb8O24", "space_group": "P2", "property": "refractive index and optical absorption", "method": {"name": "r²SCAN+U by independent particles, moved to HSE06's gap, without excitons, local fields, phonons or spin–orbit coupling", "program": "dft", "known_error": "We have no test on magnets, and in our tests on 54 other crystals with direct gaps over 1.2 eV, it missed the refractive index measured below the gap by 3% on average."}, "notes": ["In a magnet one shift for all transitions is crude, and those within an ion's own shell, which colour many such crystals, are missing.", "The onsets share the error of HSE06's gap. In our tests on 44 magnetic insulators of 3d metals, HSE06 missed the measured gap, mostly an edge of absorption, by 0.7 eV on average, and was usually too wide.", "Coordinates of k are in the reciprocal axes of the conventional cell.", "The remaining notes are on the crystal's structure and ground state.", "In our tests on oxides, the gap in r²SCAN with a U missed measured ones by 0.5 eV on average, and was about as often too wide as too narrow.", "r²SCAN+U can choose the wrong magnetic order, or give one to a crystal that really has none."], "caution": "Some of these results are doubtful; see the notes after them.", "values": {"refractive_index_at_long_wavelengths": 2.31, "electronic_permittivity": 5.34, "refractive_index_at_589_nm": 2.43, "refractive_index_at_589_nm_by_polarisation": {"along b": 2.35, "nearly perpendicular to the bc plane": 2.45, "at 3° from c": 2.49}, "birefringence_at_long_wavelengths": 0.109, "birefringence_at_589_nm": 0.143, "abbe_number": null, "onset_of_direct_absorption_at_1_per_μm_eV": 2.69, "onset_above_band_gap_eV": 0.13, "onset_of_direct_absorption_at_10_per_μm_eV": 3.36, "direct_absorption_at_589_nm_per_μm": 0, "efficiency_of_an_ideal_solar_cell_0.5_μm_thick_by_direct_absorption_percent": 7.0}, "structure": {"cell": {"a": 5.072, "b": 5.781, "c": 14.413, "beta": 90.27}, "sites": [["Mn", "1a", 0, 0, 0], ["Mn", "1b", 0, 0.4931, 0.5], ["Mn", "1c", 0.5, 0.6436, 0], ["Fe", "1d", 0.5, 0.1491, 0.5], ["Nb", "2e", 0.0032, 0.0027, 0.6604], ["Nb", "2e", 0.0065, 0.5037, 0.8374], ["Nb", "2e", 0.4955, 0.6388, 0.3392], ["Nb", "2e", 0.4939, 0.1388, 0.163], ["O", "2e", 0.1535, 0.7052, 0.918], ["O", "2e", 0.1555, 0.2024, 0.5812], ["O", "2e", 0.1671, 0.1937, 0.2456], ["O", "2e", 0.1674, 0.6943, 0.2569], ["O", "2e", 0.1836, 0.7201, 0.5979], ["O", "2e", 0.1882, 0.2226, 0.9008], ["O", "2e", 0.3115, 0.421, 0.0992], ["O", "2e", 0.3183, 0.9212, 0.4036], ["O", "2e", 0.3324, 0.9481, 0.7437], ["O", "2e", 0.3335, 0.4492, 0.7548], ["O", "2e", 0.3462, 0.9382, 0.0821], ["O", "2e", 0.3508, 0.435, 0.4195]], "relaxed_in": "r²SCAN+U (U = 1.7 eV on Mn and 2.5 eV on Fe)", "starting_structure": "a calculated one from the Materials Project"}, "ground_state": {"method": "r²SCAN+U", "program": "dft", "energy_above_hull_meV_per_atom": 1, "magnetic_order": "ferrimagnetic", "kind_of_order_is_decided_in_this_method": false}, "notes_on_the_results": {"notes": ["Every transition is moved up by 0.49 eV, which makes the least direct gap 2.56 eV, as in HSE06. That is also its band gap.", "The transition across r²SCAN+U's least direct gap, at a point near k = (0, 0, 0.33), is weak: its Kane energy 2|p|²/m is 0.01 eV, as a mean over polarisations. That is summed over the 2 transitions within about 0.03 eV of the lowest. The first transition at that point whose mean Kane energy is 1 eV or more lies 2.24 eV higher.", "Some polarisation reaches 1 per μm at 2.67 eV, but from 2.99 to 3.22 eV none does, and only at 3.26 eV do they all. The first polarisation lies at 18° from c and the last along b, 90° apart. In between, the strongest absorption falls back to 0.26 per μm, at 3.04 eV.", "Up to 10 eV, the mean ε₂, smoothed by 0.1 eV, has peaks of 0.33 at 2.8 eV, 2.8 at 3.5 eV and 7.4 at 6.3 eV.", "The mean index rises by 0.1252 from 656 to 486 nm, for an Abbe number of 11.4, which doesn't count, since the crystal absorbs at or near those wavelengths.", "Sunlight (AM1.5G) offers 5.5 mA/cm² above the band gap of 2.56 eV, of which a film 500 nm thick on a mirror, with no reflection at its front, absorbs 3.4. With only the radiative loss of a perfect absorber with that gap, a film's efficiency would be 7.0%.", "A weaker band lies below the main absorption, and the onset at 1 per μm may be either's.", "The remaining notes are on the crystal's structure and ground state.", "The magnetic order is undecided, since the lowest states are too close to rank with confidence.", "The gap depends on the order: in r²SCAN+U and on the same k-points, another state, with opposed spins and no net moment, has a gap that is 0.05 eV wider."]}, "run_times": {"this_property": ["HSE06 single point with band energies, 2 runs (36 atoms, 18 k-points, bands at 9 k-points, spin-polarised): 2.6 to 4.3 min each on 16 vCPUs (AMD EPYC).", "PBEsol+U single point, 2 runs (36 atoms, 9 k-points, spin-polarised): 21 to 28 s each on 4 vCPUs (AMD EPYC).", "PBEsol+U search for the lowest filling of the orbitals (36 atoms, 9 k-points, spin-polarised, light settings): 3.0 min on 4 vCPUs (AMD EPYC).", "r²SCAN+U single point with independent-particle optics (36 atoms, 96 k-points, 48-point k-mesh for the optics, 312 bands, k·p interpolation between the k-points, spin-polarised): 3.4 min on 16 vCPUs (AMD EPYC).", "r²SCAN+U single point with independent-particle optics (36 atoms, 96 k-points, 1 k-point for the optics, 109 empty bands, spin-polarised): 3.9 min on 16 vCPUs (AMD EPYC).", "Together these used 4.0 vCPU-hours."]}}